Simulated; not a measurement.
{"series": "The cleavage of rock-salt VN", "what_changes": "the plane", "about": "These values are gathered from the members' own records, and the series may have further members that aren't given here. A pair of members is compared in the methods that have both. The methods disagree on it if two put it in opposite orders, each by more than any stated margin, and it's otherwise too close to tell if one is within that margin. Signs are counted likewise. A percentage is null where the mean size is within the margin. Agreement between methods doesn't show that they're right.", "quantities": [{"quantity": "the rigid work of separation, in J/m²", "methods_and_checks": ["The work of separation is the energy to part the crystal at a cut, per unit area, and so is the sum of the two new faces' energies. The rigid one moves the two sides apart with no atom relaxed, and the traction is its slope with the opening. r²SCAN relaxed a member in VASP 6.6.1 (a patched build), and any other functional is a single point on its structures, strained to its own lattice but for HSE06 and r²SCAN+rVV10. The main method missed its check against published measurements, most of them taken from abstracts or at second hand: Griffith's toughness was off by 64% (1.3 MPa√m) at the median of 12 measured planes of metallic crystals, and too low in 9, as plastic flow adds to the real one, and the order was right in 60% of the pairs whose measurements differ by over 30%. The plane of lowest toughness was one that is seen to cleave most readily in 36 of 47 crystals."], "members": [{"member": "(1 1 1)", "note": "In r²SCAN this structure is unstable, or nearly so, even with no load: its lowest phonon is 8.68i THz at q = (1, 0, 0), and its stiffness's least eigenvalue 149 GPa. So the values are those of a crystal that may distort only as far as its cell and symmetry allow. The narrow slab's relaxation reaches its held middle, whose bonds changed by up to 4.0% and whose forces reach 0.7 eV/Å. So a thicker slab may give a lower work. Atoms over 2 Å below the narrow slab's faces moved by up to 1.7 Å, which in a metastable crystal may begin another phase. Part of the gain would then be the crystal's, and grow with the slab's thickness. Even in the plane's own cell, the clean faces are a reconstruction that the search found, and which may need heat to form. Relaxed as they were cut, their work without spin is 0.99 J/m², or 22%, higher. The wider slab's relaxation reaches its held middle, whose bonds changed by up to 5.5% and whose forces reach 0.9 eV/Å. So a thicker slab may give a lower work. This crystal is nearly an antiferromagnet in r²SCAN. ", "r2SCAN": 8.2, "PBEsol": 8.2, "RPBE": 6.7, "r2SCAN+rVV10": 8.89}, {"member": "(1 0 0)", "note": "In r²SCAN this structure is unstable, or nearly so, even with no load: its lowest phonon is 8.68i THz at q = (1, 0, 0), and its stiffness's least eigenvalue 149 GPa. So the values are those of a crystal that may distort only as far as its cell and symmetry allow. The narrow slab's relaxation reaches its held middle, whose bonds changed by up to 4.1% and whose forces reach 0.6 eV/Å. So a thicker slab may give a lower work. The wider slab's relaxation reaches its held middle, whose bonds changed by up to 4.8% and whose forces reach 0.8 eV/Å. So a thicker slab may give a lower work. A relaxation ended before it had converged. This crystal is nearly an antiferromagnet in r²SCAN. ", "r2SCAN": 3.2, "PBEsol": 3.22, "RPBE": 2.25, "r2SCAN+rVV10": 3.9}, {"member": "(1 1 0)", "note": "In r²SCAN this structure is unstable, or nearly so, even with no load: its lowest phonon is 8.68i THz at q = (1, 0, 0), and its stiffness's least eigenvalue 149 GPa. So the values are those of a crystal that may distort only as far as its cell and symmetry allow. The narrow slab's relaxation reaches its held middle, whose bonds changed by up to 2.1% and whose forces reach 0.5 eV/Å. So a thicker slab may give a lower work. The wider slab's relaxation reaches its held middle, whose bonds changed by up to 5.4% and whose forces reach 0.6 eV/Å. So a thicker slab may give a lower work. This crystal is nearly an antiferromagnet in r²SCAN. ", "r2SCAN": 5.81, "PBEsol": 5.84, "RPBE": 4.57, "r2SCAN+rVV10": 6.52}], "agreement": {"margin": 0.03, "all methods": {"on_each_member's_sign": {"agree": 3, "disagree": 0}, "on_each_pair's_order": {"agree": 3, "disagree": 0}}, "PBEsol against r2SCAN": {"on_each_member's_sign": {"agree": 3, "disagree": 0}, "on_each_pair's_order": {"agree": 3, "disagree": 0}, "mean_difference": 0.0167, "mean_absolute_difference_as_percent_of_the_mean_size": 0.3, "mean_absolute_difference_in_changes_between_members_as_percent_of_their_mean_size": 0.6}, "RPBE against r2SCAN": {"on_each_member's_sign": {"agree": 3, "disagree": 0}, "on_each_pair's_order": {"agree": 3, "disagree": 0}, "mean_difference": -1.23, "mean_absolute_difference_as_percent_of_the_mean_size": 21.4, "mean_absolute_difference_in_changes_between_members_as_percent_of_their_mean_size": 11.0}, "r2SCAN+rVV10 against r2SCAN": {"on_each_member's_sign": {"agree": 3, "disagree": 0}, "on_each_pair's_order": {"agree": 3, "disagree": 0}, "mean_difference": 0.7, "mean_absolute_difference_as_percent_of_the_mean_size": 12.2, "mean_absolute_difference_in_changes_between_members_as_percent_of_their_mean_size": 0.4}}}, {"quantity": "the peak of the rigid traction, in GPa", "methods_and_checks": ["The work of separation is the energy to part the crystal at a cut, per unit area, and so is the sum of the two new faces' energies. The rigid one moves the two sides apart with no atom relaxed, and the traction is its slope with the opening. r²SCAN relaxed a member in VASP 6.6.1 (a patched build), and any other functional is a single point on its structures, strained to its own lattice but for HSE06 and r²SCAN+rVV10. The main method missed its check against published measurements, most of them taken from abstracts or at second hand: Griffith's toughness was off by 64% (1.3 MPa√m) at the median of 12 measured planes of metallic crystals, and too low in 9, as plastic flow adds to the real one, and the order was right in 60% of the pairs whose measurements differ by over 30%. The plane of lowest toughness was one that is seen to cleave most readily in 36 of 47 crystals."], "members": [{"member": "(1 1 1)", "note": "In r²SCAN this structure is unstable, or nearly so, even with no load: its lowest phonon is 8.68i THz at q = (1, 0, 0), and its stiffness's least eigenvalue 149 GPa. So the values are those of a crystal that may distort only as far as its cell and symmetry allow. The narrow slab's relaxation reaches its held middle, whose bonds changed by up to 4.0% and whose forces reach 0.7 eV/Å. So a thicker slab may give a lower work. Atoms over 2 Å below the narrow slab's faces moved by up to 1.7 Å, which in a metastable crystal may begin another phase. Part of the gain would then be the crystal's, and grow with the slab's thickness. Even in the plane's own cell, the clean faces are a reconstruction that the search found, and which may need heat to form. Relaxed as they were cut, their work without spin is 0.99 J/m², or 22%, higher. The wider slab's relaxation reaches its held middle, whose bonds changed by up to 5.5% and whose forces reach 0.9 eV/Å. So a thicker slab may give a lower work. This crystal is nearly an antiferromagnet in r²SCAN. ", "r2SCAN": 58.0, "PBEsol": 57.3, "RPBE": 48.8, "r2SCAN+rVV10": 59.9}, {"member": "(1 0 0)", "note": "In r²SCAN this structure is unstable, or nearly so, even with no load: its lowest phonon is 8.68i THz at q = (1, 0, 0), and its stiffness's least eigenvalue 149 GPa. So the values are those of a crystal that may distort only as far as its cell and symmetry allow. The narrow slab's relaxation reaches its held middle, whose bonds changed by up to 4.1% and whose forces reach 0.6 eV/Å. So a thicker slab may give a lower work. The wider slab's relaxation reaches its held middle, whose bonds changed by up to 4.8% and whose forces reach 0.8 eV/Å. So a thicker slab may give a lower work. A relaxation ended before it had converged. This crystal is nearly an antiferromagnet in r²SCAN. ", "r2SCAN": 30.3, "PBEsol": 31.9, "RPBE": 25.2, "r2SCAN+rVV10": 32.4}, {"member": "(1 1 0)", "note": "In r²SCAN this structure is unstable, or nearly so, even with no load: its lowest phonon is 8.68i THz at q = (1, 0, 0), and its stiffness's least eigenvalue 149 GPa. So the values are those of a crystal that may distort only as far as its cell and symmetry allow. The narrow slab's relaxation reaches its held middle, whose bonds changed by up to 2.1% and whose forces reach 0.5 eV/Å. So a thicker slab may give a lower work. The wider slab's relaxation reaches its held middle, whose bonds changed by up to 5.4% and whose forces reach 0.6 eV/Å. So a thicker slab may give a lower work. This crystal is nearly an antiferromagnet in r²SCAN. ", "r2SCAN": 41.9, "PBEsol": 42.5, "RPBE": 34.9, "r2SCAN+rVV10": 43.9}], "agreement": {"margin": 0.3, "all methods": {"on_each_member's_sign": {"agree": 3, "disagree": 0}, "on_each_pair's_order": {"agree": 3, "disagree": 0}}, "PBEsol against r2SCAN": {"on_each_member's_sign": {"agree": 3, "disagree": 0}, "on_each_pair's_order": {"agree": 3, "disagree": 0}, "mean_difference": 0.5, "mean_absolute_difference_as_percent_of_the_mean_size": 2.2, "mean_absolute_difference_in_changes_between_members_as_percent_of_their_mean_size": 8.3}, "RPBE against r2SCAN": {"on_each_member's_sign": {"agree": 3, "disagree": 0}, "on_each_pair's_order": {"agree": 3, "disagree": 0}, "mean_difference": -7.1, "mean_absolute_difference_as_percent_of_the_mean_size": 16.4, "mean_absolute_difference_in_changes_between_members_as_percent_of_their_mean_size": 14.8}, "r2SCAN+rVV10 against r2SCAN": {"on_each_member's_sign": {"agree": 3, "disagree": 0}, "on_each_pair's_order": {"agree": 3, "disagree": 0}, "mean_difference": 2.0, "mean_absolute_difference_as_percent_of_the_mean_size": 4.6, "mean_absolute_difference_in_changes_between_members_as_percent_of_their_mean_size": 0.7}}}, {"quantity": "the lowest relaxed work of separation, in J/m²", "methods_and_checks": ["The work of separation is the energy to part the crystal at a cut, per unit area, and so is the sum of the two new faces' energies. The rigid one moves the two sides apart with no atom relaxed, and the traction is its slope with the opening. r²SCAN relaxed a member in VASP 6.6.1 (a patched build), and any other functional is a single point on its structures, strained to its own lattice but for HSE06 and r²SCAN+rVV10. The main method missed its check against published measurements, most of them taken from abstracts or at second hand: Griffith's toughness was off by 64% (1.3 MPa√m) at the median of 12 measured planes of metallic crystals, and too low in 9, as plastic flow adds to the real one, and the order was right in 60% of the pairs whose measurements differ by over 30%. The plane of lowest toughness was one that is seen to cleave most readily in 36 of 47 crystals."], "members": [{"member": "(1 0 0)", "note": "In r²SCAN this structure is unstable, or nearly so, even with no load: its lowest phonon is 8.68i THz at q = (1, 0, 0), and its stiffness's least eigenvalue 149 GPa. So the values are those of a crystal that may distort only as far as its cell and symmetry allow. The narrow slab's relaxation reaches its held middle, whose bonds changed by up to 4.1% and whose forces reach 0.6 eV/Å. So a thicker slab may give a lower work. The wider slab's relaxation reaches its held middle, whose bonds changed by up to 4.8% and whose forces reach 0.8 eV/Å. So a thicker slab may give a lower work. A relaxation ended before it had converged. This crystal is nearly an antiferromagnet in r²SCAN. ", "r2SCAN": 1.701, "PBEsol": 1.85, "RPBE": 0.85, "r2SCAN+rVV10": 2.41}, {"member": "(1 1 0)", "note": "In r²SCAN this structure is unstable, or nearly so, even with no load: its lowest phonon is 8.68i THz at q = (1, 0, 0), and its stiffness's least eigenvalue 149 GPa. So the values are those of a crystal that may distort only as far as its cell and symmetry allow. The narrow slab's relaxation reaches its held middle, whose bonds changed by up to 2.1% and whose forces reach 0.5 eV/Å. So a thicker slab may give a lower work. The wider slab's relaxation reaches its held middle, whose bonds changed by up to 5.4% and whose forces reach 0.6 eV/Å. So a thicker slab may give a lower work. This crystal is nearly an antiferromagnet in r²SCAN. ", "r2SCAN": 2.97, "PBEsol": 3.16, "RPBE": 1.828, "r2SCAN+rVV10": 3.75}], "agreement": {"margin": 0.03, "all methods": {"on_each_member's_sign": {"agree": 2, "disagree": 0}, "on_each_pair's_order": {"agree": 1, "disagree": 0}}, "PBEsol against r2SCAN": {"on_each_member's_sign": {"agree": 2, "disagree": 0}, "on_each_pair's_order": {"agree": 1, "disagree": 0}, "mean_difference": 0.169, "mean_absolute_difference_as_percent_of_the_mean_size": 7.3, "mean_absolute_difference_in_changes_between_members_as_percent_of_their_mean_size": 3.2}, "RPBE against r2SCAN": {"on_each_member's_sign": {"agree": 2, "disagree": 0}, "on_each_pair's_order": {"agree": 1, "disagree": 0}, "mean_difference": -0.997, "mean_absolute_difference_as_percent_of_the_mean_size": 42.7, "mean_absolute_difference_in_changes_between_members_as_percent_of_their_mean_size": 22.9}, "r2SCAN+rVV10 against r2SCAN": {"on_each_member's_sign": {"agree": 2, "disagree": 0}, "on_each_pair's_order": {"agree": 1, "disagree": 0}, "mean_difference": 0.744, "mean_absolute_difference_as_percent_of_the_mean_size": 31.9, "mean_absolute_difference_in_changes_between_members_as_percent_of_their_mean_size": 5.6}}}, {"quantity": "Griffith's toughness at its least, in MPa√m", "methods_and_checks": ["The work of separation is the energy to part the crystal at a cut, per unit area, and so is the sum of the two new faces' energies. The rigid one moves the two sides apart with no atom relaxed, and the traction is its slope with the opening. r²SCAN relaxed a member in VASP 6.6.1 (a patched build), and any other functional is a single point on its structures, strained to its own lattice but for HSE06 and r²SCAN+rVV10. The main method missed its check against published measurements, most of them taken from abstracts or at second hand: Griffith's toughness was off by 64% (1.3 MPa√m) at the median of 12 measured planes of metallic crystals, and too low in 9, as plastic flow adds to the real one, and the order was right in 60% of the pairs whose measurements differ by over 30%. The plane of lowest toughness was one that is seen to cleave most readily in 36 of 47 crystals."], "members": [{"member": "(1 0 0)", "note": "In r²SCAN this structure is unstable, or nearly so, even with no load: its lowest phonon is 8.68i THz at q = (1, 0, 0), and its stiffness's least eigenvalue 149 GPa. So the values are those of a crystal that may distort only as far as its cell and symmetry allow. The narrow slab's relaxation reaches its held middle, whose bonds changed by up to 4.1% and whose forces reach 0.6 eV/Å. So a thicker slab may give a lower work. The wider slab's relaxation reaches its held middle, whose bonds changed by up to 4.8% and whose forces reach 0.8 eV/Å. So a thicker slab may give a lower work. A relaxation ended before it had converged. This crystal is nearly an antiferromagnet in r²SCAN. ", "r2SCAN": 0.93}, {"member": "(1 1 0)", "note": "In r²SCAN this structure is unstable, or nearly so, even with no load: its lowest phonon is 8.68i THz at q = (1, 0, 0), and its stiffness's least eigenvalue 149 GPa. So the values are those of a crystal that may distort only as far as its cell and symmetry allow. The narrow slab's relaxation reaches its held middle, whose bonds changed by up to 2.1% and whose forces reach 0.5 eV/Å. So a thicker slab may give a lower work. The wider slab's relaxation reaches its held middle, whose bonds changed by up to 5.4% and whose forces reach 0.6 eV/Å. So a thicker slab may give a lower work. This crystal is nearly an antiferromagnet in r²SCAN. ", "r2SCAN": 1.18}]}]}